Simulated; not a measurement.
{"molecule": "NbF5(PMe3)", "what": "The cross section and rate for the ionisation of pentafluoro(trimethylphosphine)niobium by electrons, with its polarisability, in the gas", "formula": "C3H9F5NbP", "ligands": {"PMe3": "trimethylphosphine"}, "about": "Each species is calculated as one molecule in vacuum, in its lowest form found. Molecules are chosen to fill series, and some have never been made.", "series": ["The ions of NbF5L (L neutral), in the gas"], "method": {"structure": "The lowest form found of the neutral, a singlet, from starts that the learned potential OrbMol-v2 proposed. It was relaxed in ωB97X-D3(BJ), in PySCF.", "cross_section": "The binary-encounter-Bethe (BEB) model of Kim and Rudd (Phys. Rev. A 50, 3954), a formula with no fitted constant, on the binding and kinetic energies of Hartree–Fock orbitals from PySCF 2.15.1. Those are in def2-TZVP. The level with the largest share (96%) of the orbital that ωB97X-D3(BJ)'s ion lacks is moved to ωB97M-V's vertical ionisation energy, as is any that lies above that, and the others keep Hartree–Fock's energies, which are often too deep. The rates depend strongly on those levels, so they're rougher than the peak. It's the total over all the ions that a collision gives, but leaves out excitation followed by autoionisation. Orbitals of like energies are listed together. Atoms beyond Ne have that basis uncontracted, and SBKJC core potentials, after Huo and Kim (Chem. Phys. Lett. 319, 576). Ionisation from those cores is left out.", "on_G₀W₀'s_levels": "The same sum, on ωB97X-D3(BJ)'s orbitals in that basis, with their binding energies from PySCF's G₀W₀ (density-fitted, by analytic continuation), and with no level moved. Each estimates a band of the photoelectron spectrum, without spin–orbit coupling, though beyond about 20 eV a real band often breaks up into satellites. Levels that DFT puts deeper than 40 eV only keep DFT's energies, and are marked so. A level's make-up is Löwdin's, in the free atoms' orbitals.", "dipole_and_polarisability": "ωB97M-V without its VV10 term, in PySCF, with all electrons in x2c-TZVPPall and diffuse functions. The polarisability is the electronic part alone, from the dipole in small static fields."}, "checks_against_measurements": ["On 1 measured peak cross section of a transition metal's compound, BEB on Hartree–Fock's levels is off by 0.30 Å² (2.0%), but that is too few to judge. BEB on G₀W₀'s levels is off by 9.7%.", "The rates, and the cross sections away from the peak, aren't checked.", "On 23 measured first photoelectron bands of transition metals' compounds (mostly closed shells), G₀W₀ is off by a mean of 0.25 eV (2.6%) and at most 0.7 eV, which passes the limit of 5% that was set beforehand. Their deeper levels aren't checked.", "On 16 measured polarisabilities (of hydrides, halides, three metallocenes and OsO4), ωB97M-V is off by a mean of 0.31 Å³ (3.6%), which passes the limit of 6% that was set beforehand, as do its trends. It had no case like this one, so this counts as unchecked."], "vertical_ionisation_energy_eV": {"ωB97M-V": 10.14, "PBE0-D3(BJ)": 9.92, "r²SCAN-D4": 9.68, "B2GP-PLYP-D3(BJ)": 10.06}, "Hartree–Fock_orbitals_[binding_eV,kinetic_eV,electrons]": [[11.3, 31.4, 2, "moved to the ionisation energy"], [13.8, 29.4, 4], [15.5, 28.2, 2], [16.0, 30.5, 4], [16.4, 89.0, 2], [16.7, 44.4, 2], [16.8, 39.4, 2], [16.9, 59.3, 2], [17.0, 81.3, 4], [17.1, 71.9, 6], [17.5, 81.4, 4], [17.9, 58.9, 2], [18.6, 73.9, 6], [19.3, 73.1, 4], [19.9, 77.9, 2], [20.9, 25.8, 2], [26.6, 33.6, 4], [29.2, 24.5, 2], [41.1, 106.6, 4], [42.3, 104.7, 6], [51.5, 48.4, 6], [80.6, 31.4, 2], [306.3, 435.9, 6], [715.1, 1013.4, 10]], "BEB_cross_section_Å²": {"12 eV": 0.244, "15 eV": 0.766, "20 eV": 3.33, "30 eV": 9.39, "50 eV": 15.5, "70 eV": 17.7, "100 eV": 18.3, "200 eV": 15.9, "500 eV": 10.0, "1000 eV": 6.28}, "its_peak": {"eV": 96, "Å²": 18.3}, "BEB_rate_coefficient_for_Maxwellian_electrons_m³_per_s": {"kT = 2 eV": {"value": 1.5e-16, "with_the_methods'_highest_and_lowest_ionisation_energies": [1.5e-16, 1.9e-16]}, "kT = 3 eV": {"value": 1.5e-15, "with_the_methods'_highest_and_lowest_ionisation_energies": [1.5e-15, 1.7e-15]}, "kT = 5 eV": {"value": 1.3e-14, "with_the_methods'_highest_and_lowest_ionisation_energies": [1.3e-14, 1.4e-14]}, "kT = 10 eV": {"value": 9e-14, "with_the_methods'_highest_and_lowest_ionisation_energies": [9e-14, 9.2e-14]}}, "on_G₀W₀'s_levels": {"G₀W₀_levels_[binding_eV,kinetic_eV,electrons,make-up]": [[10.4, 35.5, 2, "48% P 3p"], [12.9, 30.7, 4, "61% C 2p"], [13.7, 91.9, 2, "100% F 2p"], [14.3, 82.8, 8, "90% F 2p"], [14.3, 87.4, 2, "96% F 2p"], [14.6, 39.9, 2, "47% C 2p, 31% H 1s"], [14.8, 77.2, 6, "86% F 2p"], [15.1, 37.4, 4, "49% C 2p, 29% H 1s"], [15.7, 32.1, 2, "51% C 2p, 25% H 1s"], [15.7, 47.2, 2, "36% C 2p, 36% F 2p"], [15.7, 63.6, 2, "62% F 2p, 20% C 2p"], [16.2, 46.8, 2, "37% F 2p, 32% C 2p"], [16.2, 64.0, 6, "67% F 2p"], [16.7, 64.0, 2, "59% F 2p"], [17.0, 78.4, 2, "78% F 2p"], [18.8, 24.5, 2, "35% C 2p, 25% P 3s"], [23.4, 34.5, 4, "52% C 2s, 35% H 1s"], [25.3, 24.2, 2, "40% C 2s, 25% P 3s"], [35.1, 109.0, 6, "91% F 2s"], [35.9, 105.5, 4, "86% F 2s"], [45.3, 46.6, 6, "92% Nb 4p", "DFT's"], [70.4, 31.3, 2, "97% Nb 4s", "DFT's"], [280.3, 435.5, 6, "99% C 1s", "DFT's"], [673.4, 1012.9, 10, "100% F 1s", "DFT's"]], "BEB_cross_section_Å²": {"12 eV": 0.19, "15 eV": 1.02, "20 eV": 5.29, "30 eV": 12.4, "50 eV": 19.2, "70 eV": 21.4, "100 eV": 21.9, "200 eV": 18.7, "500 eV": 11.7, "1000 eV": 7.27}, "its_peak": {"eV": 92, "Å²": 22.0}, "BEB_rate_coefficient_for_Maxwellian_electrons_m³_per_s": {"kT = 2 eV": 1.9e-16, "kT = 3 eV": 2.1e-15, "kT = 5 eV": 1.8e-14, "kT = 10 eV": 1.2e-13}, "agreement": "Its first level, at 10.36 eV, is 2% above ωB97M-V's vertical ionisation energy. Its peak is 20% above that on Hartree–Fock's levels, and its rate at kT = 3 eV is 41% above theirs."}, "in_ωB97M-V": {"dipole_moment_D": 6.04, "mean_polarisability_Å³": 15.7}, "atoms_in_ωB97X-D3(BJ)_Å": "Nb 0.000 0.000 0.000; F -1.533 1.083 -0.062; F 1.019 1.501 -0.498; F 1.439 -1.101 -0.520; F 0.335 0.035 1.831; F -1.123 -1.507 -0.053; C -1.730 0.909 -3.259; P -0.370 -0.110 -2.635; C -0.708 -1.791 -3.213; C 1.101 0.426 -3.543; H -1.827 0.828 -4.352; H -2.666 0.590 -2.778; H -1.547 1.957 -2.980; H -1.631 -2.154 -2.738; H 0.117 -2.445 -2.896; H -0.811 -1.830 -4.308; H 1.952 -0.197 -3.232; H 1.325 1.468 -3.275; H 0.958 0.342 -4.630", "run_times": ["ωB97X-D3(BJ) relaxations of a neutral species, with its vibrations, and its single points in four functionals and with spin–orbit coupling, and its ions at that structure, its Hartree–Fock orbitals and its dipole in small fields, in PySCF (19 atoms): 1,565 s on 16 vCPUs (AMD EPYC).", "ωB97X-D3(BJ) single points of a neutral and its cation, with the neutral's Hartree–Fock orbitals and G0W0 levels, in PySCF (19 atoms): 197 s on 16 vCPUs (Intel Xeon)."]}